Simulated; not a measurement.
{"material": "amorphous SiO₂/largely crystalline HfO₂ with an oxide layer of 75% Dy and 25% Lu", "family": "dipole layers between amorphous silica and largely crystalline hafnia", "design": {"dopant": "Dy", "codopant": "Lu", "share": 25}, "added_cations_1e14_per_cm2": {"Dy": 5.44, "Lu": 1.81}, "method": "Learned potentials made this structure. NEP89 quenched the two films, and PET-MAD relaxed them, and then, with every mass set to 25 u, melted the middle of the stack at 5000 K, held it at 3200 K for 4.5 ps, cooled it to 1400 K in 9 ps and then to 100 K, and relaxed it. r²SCAN in our DFT code at 500 eV (PAW, Γ point, dipole correction) then relaxed it for up to 12 steps, towards 0.12 eV/Å. Atoms tagged 0 stayed where the potentials put them, and those tagged 2 moved as one body. The undoped stacks' and crystalline oxides' values were calculated beforehand in our DFT code, with the same PAW files. A threshold shift is the vacuum step of a blank, which is the same stack with a layer of HfO₂, less this stack's. The learned potential is poor for open 4f shells, so it melted Y in place of Dy, and only the DFT relaxation tells the two apart. There Dy is trivalent, with its 4f electrons held in the core, so their levels are left out of the gap.", "check_against_measurements": "This method missed its check: for six elements, differences between mean shifts were 0.32 V off, where 0.25 was allowed and predicting no change gives 0.44. That supports a large change's direction, and not its size. The other quantities are unchecked. Measured with Dy alone, in other stacks: about −0.25 V from a 1 nm cap, of which an unknown share reached the interface (Van Elshocht et al., Journal of Vacuum Science and Technology B 27, 209, 2009). No measured shift was compared for Lu.", "limits": "There is no silicon channel, gate metal or fixed charge, and the layer was put at the interface by hand. The potentials have no explicit long-range electrostatics. PET-MAD's energies favour large dipoles more than r²SCAN's do, so it probably exaggerates differences between layers. The slab's free faces can set its gap. The melt's height is fixed by an assumed volume for each oxide, which the added thickness mostly repeats.", "note": "This is one small glass. Its step scatters from glass to glass by 0.6 to 1.2 V, depending on the layer, so only the mean of many is a prediction. A state's shares are as our DFT code divides it among the atoms, and another division would give other shares.", "caution": "Some of these results are doubtful; see the notes after them.", "zero_of_the_shifts": "The blank only adds HfO₂ to HfO₂, which should shift nothing, yet its vacuum step lies 0.26 ± 0.05 V from that of the stack with no layer, for an unknown cause. So the zero of these shifts is unsure by about that much, and those from the blank were mostly more negative than the measured ones.", "threshold_shift_of_all_cells_V": {"mean": -0.38, "standard_error": 0.07, "cells": 128, "mean_from_the_stack_with_no_layer": -0.116}, "r2SCAN": {"vacuum_step_hafnia_less_silica_eV": -0.824, "slab_gap_eV": 4.063, "highest_filled_state_shares": {"Si": 0.0, "O": 0.93, "Hf": 0.0, "Dy": 0.06, "Lu": 0.01}, "lowest_empty_state_shares": {"Si": 0.0, "O": 0.4, "Hf": 0.6, "Dy": 0.0, "Lu": 0.0}, "threshold_shift_V": -0.704, "largest_force_left_eV_per_angstrom": 0.102, "dopants": {"Dy": {"effective_coordination_number": 4.74, "oxygen_bond_angstrom": 2.216, "share_of_its_oxygens_on_Si": 0.5, "share_of_its_oxygens_on_Hf": 0.45}, "Lu": {"effective_coordination_number": 5.12, "oxygen_bond_angstrom": 2.197, "share_of_its_oxygens_on_Si": 0.09, "share_of_its_oxygens_on_Hf": 0.73}}, "Si_O_Si_bridges": 42, "oxygens_on_one_Si": 12, "O_O_bonds": 0}, "structure_from_the_learned_potentials": {"cell_angstrom": [10.5, 10.5, 29.0], "elements": "Si O O O O O O O O O Si O Si O O Si Si Si O O O O Si O O O O O Si O O Si O O O Si Si O O O O O O O O Si O Si O O Si Si Si O Si Si Si Si O O Si O O Si O O O Si O O Si O O O Hf Hf Hf O O Hf Hf O O O O Hf O O O Hf O O Hf O O O Hf O O Hf Hf Hf O Hf O O O O Hf O Hf O O O Hf Hf O O O O Hf O Hf O Hf O O O O Hf O O O O O O O Hf O O O O Hf Hf Dy O Dy O Dy Dy O O Dy O O O O O Lu O O Lu O Dy", "tags": "10111111100010110000100100100100111111000100100010111111100011001100011121121111111122221112121212122121122122222111212221212212122211211121122211111111111111111111", "positions_angstrom": [[5.451, 4.703, 12.143], [1.604, 3.578, 8.508], [9.014, 1.526, 9.623], [3.289, 1.28, 12.718], [9.133, 6.165, 12.018], [7.988, 9.714, 9.731], [10.105, 0.837, 12.149], [5.537, 5.065, 10.556], [5.485, 9.57, 10.55], [5.848, 6.997, 8.87], [1.526, 3.075, 6.974], [8.261, 9.441, 5.243], [9.466, 2.004, 11.096], [1.726, 1.472, 6.909], [6.135, 0.431, 14.616], [1.635, 7.941, 13.447], [8.939, 3.014, 5.889], [4.393, 4.19, 6.916], [9.164, 0.213, 7.366], [5.529, 4.785, 5.858], [4.235, 1.284, 10.167], [5.599, 0.946, 6.072], [9.341, 0.075, 5.749], [9.626, 8.635, 11.605], [7.541, 5.536, 7.428], [2.897, 3.779, 6.311], [5.363, 3.337, 15.214], [0.413, 10.182, 5.487], [8.28, 0.438, 8.687], [1.816, 7.127, 12.073], [4.138, 5.215, 8.149], [7.196, 8.347, 5.876], [1.224, 5.257, 10.398], [7.238, 8.082, 11.685], [0.656, 10.156, 10.202], [0.15, 9.85, 11.714], [1.576, 9.175, 9.303], [5.055, 3.06, 12.065], [1.435, 9.415, 7.727], [3.192, 10.084, 5.839], [8.231, 4.339, 5.186], [8.386, 2.789, 11.941], [5.116, 2.912, 7.612], [6.744, 0.899, 8.402], [8.427, 6.931, 9.606], [7.1, 5.345, 5.868], [7.702, 2.66, 6.913], [7.386, 6.855, 8.371], [3.017, 9.428, 9.966], [7.171, 6.848, 5.188], [1.454, 3.715, 10.105], [4.758, 5.957, 9.45], [3.819, 2.159, 11.462], [0.258, 2.904, 10.771], [4.355, 10.252, 9.66], [8.646, 7.368, 11.168], [7.012, 9.59, 11.049], [1.708, 10.411, 6.47], [7.702, 8.119, 7.405], [9.097, 1.572, 5.098], [2.824, 0.552, 16.797], [2.239, 3.247, 15.376], [4.488, 10.1, 8.068], [6.295, 1.896, 7.21], [1.161, 7.651, 9.57], [1.178, 9.477, 12.929], [5.653, 8.899, 5.893], [4.717, 10.113, 6.459], [10.487, 3.394, 6.4], [2.768, 3.254, 10.926], [1.957, 6.656, 10.57], [3.518, 6.661, 10.166], [4.634, 5.926, 23.902], [6.209, 5.843, 20.074], [4.522, 6.656, 14.597], [6.073, 9.429, 22.375], [3.836, 3.914, 16.264], [0.839, 7.476, 18.006], [5.714, 8.245, 14.602], [7.7, 0.668, 19.829], [1.936, 7.674, 19.613], [3.657, 1.935, 17.174], [3.058, 5.707, 15.577], [8.738, 7.53, 17.812], [2.193, 5.928, 23.851], [0.823, 2.428, 22.37], [9.885, 9.428, 23.902], [4.958, 0.679, 22.084], [3.821, 7.664, 18.936], [4.936, 2.121, 18.833], [6.302, 0.618, 18.291], [10.207, 7.678, 22.087], [5.122, 9.377, 18.506], [4.96, 7.677, 22.089], [5.478, 5.809, 16.365], [10.209, 4.179, 22.086], [7.779, 7.691, 19.595], [2.193, 2.428, 23.843], [6.752, 4.68, 13.061], [8.739, 4.176, 23.479], [6.076, 2.428, 22.38], [7.622, 4.066, 19.698], [9.885, 5.927, 23.902], [5.086, 6.013, 18.385], [1.2, 9.461, 20.208], [4.959, 4.176, 22.088], [2.234, 0.675, 21.888], [9.074, 9.674, 15.635], [0.824, 5.928, 22.376], [2.193, 9.431, 23.849], [3.486, 4.175, 23.476], [7.444, 2.43, 23.858], [7.487, 4.173, 21.895], [5.847, 3.834, 18.142], [1.884, 4.12, 19.531], [9.742, 5.77, 17.807], [7.486, 0.683, 21.895], [8.804, 5.867, 19.791], [7.486, 7.677, 21.894], [4.634, 9.427, 23.9], [3.487, 0.676, 23.474], [3.288, 2.588, 19.811], [6.073, 5.926, 22.378], [0.871, 2.428, 20.216], [3.488, 7.676, 23.477], [7.443, 9.431, 23.849], [6.266, 7.743, 18.2], [2.236, 4.179, 21.89], [8.818, 9.582, 19.357], [8.738, 7.677, 23.478], [9.887, 2.426, 23.899], [10.207, 0.677, 22.084], [3.155, 8.137, 14.051], [1.257, 5.913, 20.265], [4.634, 2.425, 23.902], [3.911, 0.182, 19.427], [1.574, 0.322, 17.822], [2.045, 0.83, 19.817], [7.444, 5.929, 23.851], [6.238, 2.406, 20.326], [8.166, 3.042, 14.775], [2.236, 7.677, 21.893], [0.824, 9.428, 22.374], [8.739, 0.677, 23.478], [4.245, 10.052, 14.425], [8.662, 2.339, 19.638], [8.996, 4.501, 13.269], [4.389, 5.635, 12.915], [1.444, 1.971, 13.825], [6.703, 2.204, 13.519], [9.393, 5.441, 15.811], [0.519, 3.882, 13.585], [10.024, 9.241, 17.419], [6.324, 9.357, 20.249], [3.992, 9.871, 16.791], [7.273, 0.121, 12.245], [0.812, 4.486, 17.893], [2.335, 0.501, 15.267], [7.196, 4.28, 16.103], [3.44, 4.835, 18.324], [0.737, 7.157, 14.472], [1.0, 5.141, 15.221], [8.32, 4.336, 17.866], [7.575, 9.358, 14.224]]}, "structure_after_r2SCAN": {"cell_angstrom": [10.5, 10.5, 29.0], "elements": "Si O O O O O O O O O Si O Si O O Si Si Si O O O O Si O O O O O Si O O Si O O O Si Si O O O O O O O O Si O Si O O Si Si Si O Si Si Si Si O O Si O O Si O O O Si O O Si O O O Hf Hf Hf O O Hf Hf O O O O Hf O O O Hf O O Hf O O O Hf O O Hf Hf Hf O Hf O O O O Hf O Hf O O O Hf Hf O O O O Hf O Hf O Hf O O O O Hf O O O O O O O Hf O O O O Hf Hf Dy O Dy O Dy Dy O O Dy O O O O O Lu O O Lu O Dy", "tags": "10111111100010110000100100100100111111000100100010111111100011001100011121121111111122221112121212122121122122222111212221212212122211211121122211111111111111111111", "positions_angstrom": [[5.383, 4.628, 12.117], [1.604, 3.578, 8.508], [9.008, 1.526, 9.607], [3.272, 1.192, 12.618], [9.017, 6.061, 12.002], [7.983, 9.684, 9.693], [10.044, 0.776, 12.109], [5.561, 5.047, 10.546], [5.458, 9.548, 10.54], [5.848, 6.997, 8.87], [1.526, 3.075, 6.974], [8.261, 9.441, 5.243], [9.429, 1.983, 11.091], [1.726, 1.472, 6.909], [5.982, 0.23, 14.482], [1.476, 7.811, 13.416], [8.939, 3.014, 5.889], [4.393, 4.19, 6.916], [9.164, 0.213, 7.366], [5.529, 4.785, 5.858], [4.211, 1.266, 10.091], [5.599, 0.946, 6.072], [9.341, 0.075, 5.749], [9.556, 8.546, 11.586], [7.541, 5.536, 7.428], [2.897, 3.779, 6.311], [5.192, 3.089, 15.024], [0.413, 10.182, 5.487], [8.28, 0.438, 8.687], [1.718, 7.108, 11.997], [4.138, 5.215, 8.149], [7.196, 8.347, 5.876], [1.183, 5.215, 10.384], [7.173, 8.017, 11.624], [0.593, 10.056, 10.196], [0.065, 9.768, 11.702], [1.553, 9.125, 9.292], [5.069, 2.982, 11.965], [1.435, 9.415, 7.727], [3.192, 10.084, 5.839], [8.231, 4.339, 5.186], [8.319, 2.762, 11.898], [5.116, 2.912, 7.612], [6.744, 0.899, 8.402], [8.438, 6.886, 9.585], [7.1, 5.345, 5.868], [7.702, 2.66, 6.913], [7.386, 6.855, 8.371], [2.984, 9.406, 9.97], [7.171, 6.848, 5.188], [1.429, 3.679, 10.104], [4.766, 5.946, 9.453], [3.801, 2.111, 11.399], [0.266, 2.83, 10.784], [4.326, 10.218, 9.648], [8.586, 7.283, 11.161], [6.999, 9.536, 10.994], [1.708, 10.411, 6.47], [7.702, 8.119, 7.405], [9.097, 1.572, 5.098], [2.585, 0.339, 16.597], [2.107, 3.08, 15.229], [4.488, 10.1, 8.068], [6.295, 1.896, 7.21], [1.18, 7.58, 9.471], [1.063, 9.378, 12.931], [5.653, 8.899, 5.893], [4.717, 10.113, 6.459], [10.487, 3.394, 6.4], [2.751, 3.225, 10.914], [1.936, 6.606, 10.52], [3.511, 6.621, 10.175], [4.33, 5.646, 23.702], [5.892, 5.556, 19.907], [4.362, 6.479, 14.487], [5.769, 9.149, 22.176], [3.712, 3.695, 16.113], [0.592, 7.2, 17.813], [5.548, 8.065, 14.481], [7.409, 0.417, 19.638], [1.663, 7.39, 19.426], [3.432, 1.706, 16.981], [2.911, 5.524, 15.475], [8.495, 7.31, 17.672], [1.888, 5.648, 23.651], [0.518, 2.148, 22.17], [9.58, 9.148, 23.702], [4.654, 0.399, 21.884], [3.547, 7.415, 18.756], [4.664, 1.85, 18.646], [6.024, 0.353, 18.099], [9.903, 7.398, 21.888], [4.848, 9.123, 18.309], [4.655, 7.397, 21.889], [5.283, 5.566, 16.227], [9.904, 3.899, 21.886], [7.502, 7.463, 19.427], [1.888, 2.148, 23.644], [6.602, 4.676, 13.149], [8.434, 3.896, 23.279], [5.771, 2.148, 22.181], [7.317, 3.805, 19.513], [9.58, 5.647, 23.702], [4.809, 5.786, 18.226], [0.911, 9.175, 19.988], [4.654, 3.896, 21.888], [1.93, 0.395, 21.689], [8.868, 9.486, 15.544], [0.519, 5.649, 22.176], [1.888, 9.151, 23.649], [3.182, 3.895, 23.277], [7.139, 2.15, 23.658], [7.182, 3.893, 21.695], [5.572, 3.558, 17.941], [1.604, 3.846, 19.314], [9.466, 5.543, 17.678], [7.182, 0.403, 21.695], [8.496, 5.626, 19.628], [7.181, 7.397, 21.694], [4.329, 9.147, 23.7], [3.182, 0.396, 23.274], [2.997, 2.307, 19.607], [5.768, 5.646, 22.178], [0.586, 2.155, 19.999], [3.183, 7.396, 23.278], [7.139, 9.151, 23.649], [6.004, 7.493, 18.025], [1.932, 3.899, 21.69], [8.545, 9.339, 19.213], [8.433, 7.397, 23.278], [9.582, 2.146, 23.699], [9.903, 0.397, 21.884], [2.986, 7.963, 14.041], [0.95, 5.629, 20.056], [4.329, 2.145, 23.703], [3.638, -0.085, 19.236], [1.335, 0.092, 17.616], [1.771, 0.558, 19.624], [7.139, 5.649, 23.651], [5.948, 2.138, 20.138], [8.027, 2.806, 14.694], [1.931, 7.397, 21.694], [0.519, 9.148, 22.174], [8.434, 0.397, 23.279], [4.074, 9.89, 14.264], [8.366, 2.085, 19.472], [8.855, 4.44, 13.32], [4.192, 5.467, 12.798], [1.352, 1.865, 13.647], [6.611, 1.993, 13.412], [9.148, 5.248, 15.666], [0.35, 3.75, 13.543], [9.81, 9.013, 17.302], [6.036, 9.097, 20.058], [3.748, 9.652, 16.593], [7.292, 0.047, 12.193], [0.572, 4.27, 17.652], [2.135, 0.343, 15.063], [6.992, 4.066, 15.941], [3.188, 4.582, 18.183], [0.559, 6.974, 14.382], [0.859, 4.958, 15.215], [8.081, 4.079, 17.715], [7.402, 9.166, 14.111]]}, "notes_on_the_results": {"known_limit": "Where our DFT code holds a lanthanide's 4f shell in the core, it uses pslibrary's PAW files with an added f projector. That projector was set by agreement with VASP, so a repeat in VASP isn't wholly independent. "}, "run_times": ["melt and quench of 2 cells with the learned potential PET-MAD, 64 runs (164 atoms): 1,991 to 6,834 s each on 4 vCPUs (AMD EPYC, Intel Xeon).", "r²SCAN relaxation in our DFT code, 128 runs (164 atoms): 151 to 884 s each on 16 vCPUs (AMD EPYC, Intel Xeon).", "HSE06 single point in our DFT code, 4 runs (164 atoms): 485 to 964 s each on 16 vCPUs (AMD EPYC, Intel Xeon)."]}